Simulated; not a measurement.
{"formula": "GeSb2Te4", "space_group": "R3m", "property": "band gap under pressure", "method": {"name": "r²SCAN+rVV10, from cells of slightly less and more volume with the shape and atoms relaxed, at 0 K", "program": "dft", "known_error": "In our tests of r²SCAN on nine mostly stiff crystals without moments, the gap's dE/d ln V was on average 1.0 eV from the measured one and its dE/dP 7 meV per GPa, though a soft crystal's error per GPa can be many times that."}, "notes": ["Its molecules, chains or layers are only weakly bound to one another, so the modulus, and any slope per GPa, is rough.", "The remaining notes are on the crystal's structure and ground state.", "Without spin–orbit coupling, a narrow gap in r²SCAN+rVV10 of a compound of Sb, Te, Hg or Tl can be too wide as well as too narrow.", "With spin–orbit coupling a gap in r²SCAN+rVV10 is usually too narrow, so it needn't be nearer the real one than the gap without."], "caution": "Some of these results are doubtful; see the notes after them.", "structure": {"cell": {"a": 4.223, "c": 42.779}, "sites": [["Ge", "3a", 0, 0, 0], ["Sb", "3a", 0, 0, 0.2422], ["Sb", "3a", 0, 0, 0.4816], ["Te", "3a", 0, 0, 0.1081], ["Te", "3a", 0, 0, 0.3663], ["Te", "3a", 0, 0, 0.6164], ["Te", "3a", 0, 0, 0.8624]], "relaxed_in": "r²SCAN+rVV10", "starting_structure": "a calculated one from the Materials Project"}, "values": {"gap_slope_with_pressure_meV_per_GPa": -112, "gap_slope_with_log_volume_eV": 3.37, "least_direct_gap_slope_with_log_volume_eV": null, "hydrostatic_bulk_modulus_GPa": 30.2}, "ground_state": {"method": "r²SCAN+rVV10", "program": "dft", "energy_above_hull_meV_per_atom": 17, "band_gap_eV": 0.27, "band_gap_with_spin_orbit_eV": 0.0, "magnetic_order": "none"}, "notes_on_the_results": {"notes": ["With 1% less and more volume (steps of 0.01 in ln V), and the shape and atoms relaxed, the pressure changes by +0.32 and −0.29 GPa, which is a bulk modulus of 30.2 GPa. Each 1% of volume changes a by 0.22% and c by 0.57%.", "The r²SCAN+rVV10 gap changes by −33 meV when squeezed and by +34 meV when stretched, so dE/d ln V is 3.37 eV and dE/dP is −111.6 meV per GPa.", "The least direct gap changes by −34 meV when squeezed and by +17 meV when stretched. Those make no single slope. The squeezed side alone gives a dE/d ln V of 3.40 eV and the stretched side 1.71, and neither counts as a result.", "Spin–orbit coupling closes the gap in r²SCAN+rVV10, so these values, which leave it out, may be far off.", "The remaining notes are on the crystal's structure and ground state.", "The crystal's relaxation moved far from the starting structure.", "Another structure of this formula, one from Alexandria in space group R-3m, lies 9 meV per atom below the crystal."]}, "run_times": {"this_property": ["r²SCAN+rVV10 relaxation in a fixed cell, 7 runs (7 atoms, 196 k-points): from 5 s (1 step) to 13 s (5 steps) on 16 vCPUs (AMD EPYC), summing to 62 s.", "r²SCAN+rVV10 single point with band energies, 3 runs (7 atoms, 121 k-points, bands at 90 k-points): 10 to 11 s each on 16 vCPUs (AMD EPYC), summing to 31 s.", "Together these used 25 vCPU-minutes."]}}